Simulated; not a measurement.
{"formula": "Mn2FeZn", "space_group": "P4mm", "property": "Bader charges", "method": {"name": "r²SCAN, with Bader's analysis of the density", "program": "our DFT code", "known_error": "In our tests on over 100 crystals, our DFT code's and VASP's mean charges of an element differed by 0.01 e in the median, and by about 0.3 e at most, in perchlorates, where our DFT code's match a calculation with all the electrons."}, "notes": ["A Bader charge is not an oxidation state: in a salt it's usually smaller, and in an alloy it also counts how the atoms share the space.", "Our own script averages the atoms' charges, and gives any maximum of the density on a bond between two like atoms of a non-metal or metalloid to those atoms.", "Electrons between the atoms, as in an electride, count as an atom's unless the density has a maximum there.", "The remaining notes are on the crystal's structure and ground state.", "r²SCAN puts the magnetic metals Cr, Fe and Co too low in energy beside many of their compounds, so one that has been made can seem unstable, most of all where that element is among its competing phases.", "r²SCAN can give a metal moments that are too large, or that the real one lacks, and can choose the wrong order.", "r²SCAN's large moments on Mn made several metals' volumes over 5% too large in our tests."], "structure": {"cell": {"a": 2.673, "c": 7.603}, "sites": [["Mn", "1a", 0, 0, 0], ["Mn", "1b", 0.5, 0.5, 0.2606], ["Fe", "1a", 0, 0, 0.5055], ["Zn", "1b", 0.5, 0.5, 0.7472]], "relaxed_in": "r²SCAN", "starting_structure": "a calculated one from the Alexandria database"}, "values": {"mean_charges_e": {"Mn": 0.16, "Fe": -0.06, "Zn": -0.27}, "mean_basin_volumes_Å3": {"Mn": 13.4, "Fe": 13.4, "Zn": 14.1}}, "ground_state": {"method": "r²SCAN", "program": "our DFT code", "energy_above_hull_meV_per_atom": 79, "magnetic_order": "antiferromagnetic"}, "run_times": {"this_property": ["Our DFT code, r²SCAN single point with Bader charges (8 atoms, 1,944 k-points, spin-polarised): 42 s on 16 vCPUs (AMD EPYC)."]}}